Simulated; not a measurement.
{"formula": "NaCa2ScCl8", "space_group": "P2/m", "property": "effective masses", "method": {"name": "r²SCAN+rVV10 without spin–orbit coupling or phonons, as the bare bands' conductivity masses, averaged over each edge's carriers at 300 K", "program": "The DFT code and BoltzTraP2 26.3.1"}, "notes": ["A carrier's mass is the harmonic mean over directions.", "The distance to the next band is the least at one k-point, among the states within 0.1 eV of the edge.", "Values are capped at 50 mₑ. A heavier mass is only rough, and the interpolation's noise can make it far too light.", "Coordinates of k are in the reciprocal axes of the conventional cell.", "The remaining notes are on the crystal's structure and ground state.", "The gap of a halide in r²SCAN+rVV10 is typically 25 to 35% too narrow, by our tests."], "caution": "Some of these results are doubtful; see the notes after them.", "values": {"electron_mass_mₑ": 15, "electron_masses_by_direction_mₑ": {"at 18° from [10−1]": 9.8, "at 21° from [101]": 12, "along b": "over 50"}, "electron_density_of_states_mass_mₑ": 16, "effective_density_of_conduction_states_at_300_K_per_cm3": 1.6e+21, "conduction_bottom_at": "zone-boundary point k = (0.5, 0.5, −0.5)", "distance_to_the_next_conduction_band_eV": 0.0, "hole_mass_mₑ": 8.5, "hole_masses_by_direction_mₑ": {"at 10° from [10−1]": 5.0, "at 7° from [101]": 9.2, "along b": 23}, "hole_density_of_states_mass_mₑ": 11, "effective_density_of_valence_states_at_300_K_per_cm3": 8.9e+20, "valence_top_at": "zone-boundary point k = (0.5, 0, 0)", "distance_to_the_next_valence_band_eV": 0.01}, "structure": {"cell": {"a": 6.021, "b": 8.112, "c": 6.348, "beta": 90.28}, "sites": [["Na", "1a", 0, 0, 0], ["Ca", "2l", 0.5, 0.2466, 0.5], ["Sc", "1b", 0, 0.5, 0], ["Cl", "2m", 0.2624, 0, 0.3385], ["Cl", "2n", 0.2475, 0.5, 0.3257], ["Cl", "4o", 0.2302, 0.2781, 0.8454]], "relaxed_in": "r²SCAN+rVV10", "starting_structure": "a calculated one from the Alexandria database"}, "ground_state": {"method": "r²SCAN+rVV10", "program": "dft", "energy_above_hull_meV_per_atom": 23, "magnetic_order": "none"}, "notes_on_the_results": {"notes": ["Electrons, whose edge lies at the zone-boundary point k = (0.5, 0.5, −0.5): 9.84 mₑ at 18° from [10−1], 12.5 at 21° from [101] and 63 along b, with a harmonic mean of 15.2. Their density-of-states mass, with all bands and valleys, is 16.2 mₑ. At the edge's own wavevector, the next band lies 0.07 eV higher. Among the states within 0.1 eV of the edge, that vertical distance falls to zero."], "on_the_method": {"known_error": "We have no test on bands as narrow as its electrons' and holes', whose masses depend strongly on the functional, and whose real carriers often hop as small polarons."}}, "run_times": {"this_property": ["r²SCAN+rVV10 single point with band energies, 5 runs (12 atoms, 36 k-points): from 7 s (bands at 62 k-points) to 31 s (bands at 320 k-points) on 16 vCPUs (Intel Xeon), summing to 80 s.", "r²SCAN+rVV10 single point with band energies (12 atoms, 36 k-points, bands at 14 k-points): 11 s on 4 vCPUs (Intel Xeon).", "BoltzTraP2, band interpolation and Boltzmann transport (12 atoms, 9 bands, 480 irreducible k-points): 26 s on 4 vCPUs (AMD EPYC).", "Together these used 24 vCPU-minutes."]}}